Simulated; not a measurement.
{"formula": "LaMn2Ni3", "space_group": "P6/mmm", "property": "Bader charges", "method": {"name": "r²SCAN, with Bader's analysis of the density", "program": "our DFT code", "known_error": "In our tests on over 100 crystals, our DFT code's and VASP's mean charges of an element differed by 0.01 e in the median, and by about 0.3 e at most, in perchlorates, where our DFT code's match a calculation with all the electrons."}, "notes": ["A Bader charge is not an oxidation state: in a salt it's usually smaller, and in an alloy it also counts how the atoms share the space.", "Our own script averages the atoms' charges, and gives any maximum of the density on a bond between two like atoms of a non-metal or metalloid to those atoms.", "Electrons between the atoms, as in an electride, count as an atom's unless the density has a maximum there.", "The remaining notes are on the crystal's structure and ground state.", "r²SCAN can give a metal moments that are too large, or that the real one lacks, and can choose the wrong order.", "r²SCAN's large moments on Mn made several metals' volumes over 5% too large in our tests."], "values": {"mean_charges_e": {"La": 1.39, "Mn": 0.28, "Ni": -0.65}, "mean_basin_volumes_Å3": {"La": 20.9, "Mn": 12.9, "Ni": 15.7}}, "structure": {"cell": {"a": 5.26, "c": 3.914}, "sites": [["La", "1a", 0, 0, 0], ["Mn", "2c", "1/3", "2/3", 0], ["Ni", "3g", 0.5, 0, 0.5]], "relaxed_in": "r²SCAN", "starting_structure": "a calculated one from the Materials Project"}, "ground_state": {"method": "r²SCAN", "program": "our DFT code", "energy_above_hull_meV_per_atom": 39, "magnetic_order": "ferromagnetic"}, "run_times": {"this_property": ["Our DFT code, r²SCAN single point with Bader charges (6 atoms, 1,300 k-points, spin-polarised): 57 s on 4 vCPUs (AMD EPYC)."]}}